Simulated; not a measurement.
{"formula": "WNi2Rh3", "space_group": "Cmmm", "property": "plasma frequency and Fermi velocity", "method": {"name": "r²SCAN", "program": "The DFT code and BoltzTraP2 26.3.1", "known_error": "In our tests on 28 metals, its plasma frequencies missed the measured ones by 13% in the median and were mostly too high, most of all in the magnets Fe and FeSn, at 1.7 and 2.6 times the measured."}, "notes": ["BoltzTraP2 interpolated the bands from 2717 irreducible k-points. The sums over the Fermi surface are at 300 K, without spin–orbit coupling. The plasma frequency is Drude's, unscreened. All electrons are taken to have one mean free path λ, which isn't calculated. Correlations that make electrons heavier are left out.", "These are the figures of the magnetic order that is given, and can change much with that order.", "The remaining notes are on the crystal's structure and ground state.", "r²SCAN can give a metal moments that are too large, or that the real one lacks, and can choose the wrong order."], "structure": {"cell": {"a": 3.819, "b": 11.247, "c": 3.647}, "sites": [["W", "2a", 0, 0, 0], ["Ni", "4i", 0, 0.3382, 0], ["Rh", "2c", 0.5, 0, 0.5], ["Rh", "4j", 0, 0.168, 0.5]], "relaxed_in": "r²SCAN", "starting_structure": "a calculated one from the Alexandria database"}, "values": {"plasma_frequency_eV": 4.64, "rms_fermi_velocity_1e5_m_per_s": 3.7, "resistivity_times_mean_free_path_1e-16_ohm_m2": 9.19, "lowest_plasma_frequency_eV": 4.08, "highest_plasma_frequency_eV": 5.19, "resistivity_times_mean_free_path_along_best_axis_1e-16_ohm_m2": 7.59, "resistivity_times_mean_free_path_along_worst_axis_1e-16_ohm_m2": 11.7, "spin_polarisation_of_current_percent": 3}, "ground_state": {"method": "r²SCAN", "program": "dft", "energy_above_hull_meV_per_atom": 68, "magnetic_order": "ferromagnetic"}, "notes_on_the_results": {"notes": ["The plasma frequency is 5.19 eV along a, 4.59 along c and 4.08 along b, with a root mean square of 4.64.", "The resistivity times λ is 7.59 × 10⁻¹⁶ Ω m² along a, 9.15 along c and 11.7 along b, with a harmonic mean of 9.19.", "The mean plasma frequency is 3.33 eV for the majority spin and 3.24 eV for the minority spin, which add in squares. In these sums the two spins have 0.35 and 0.43 states per eV and atom, with root-mean-square velocities of 3.95 and 3.48 × 10⁵ m/s. With one relaxation time, the current's spin polarisation is 3%, in favour of the majority spin."]}, "run_times": {"this_property": ["r²SCAN single point with band energies, 11 runs (6 atoms, 1,080 k-points, spin-polarised): from 10 s (bands at 544 k-points) to 31 s (bands at 320 k-points) on 16 vCPUs, summing to 3.1 min.", "BoltzTraP2, band interpolation and Boltzmann transport, 4 runs (6 atoms): from 11 s (14 bands, 170 irreducible k-points) to 81 s (15 bands, 2,717 irreducible k-points) on 4 vCPUs (AMD EPYC), summing to 2.1 min.", "Together these used 58 vCPU-minutes."]}}